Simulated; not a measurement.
{"formula": "MgCu2", "space_group": "Fd-3m", "property": "the elastic constants, and the bulk, shear and Young's moduli", "method": {"name": "small strains, starting from the crystal as relaxed in rev-vdW-DF2", "program": "VASP 6.6.1", "run_in": "rev-vdW-DF2", "as_run": ["The strained cells have a Gaussian smearing of 0.1 eV, on a k-mesh whose supercell is about 100 Å across.", "VASP strained the relaxed crystal, in rev-vdW-DF2."], "in_general": "The cell is strained slightly along each independent direction, its atoms are relaxed, and the elastic constants are read from the stresses, in the ground state's own method and magnetic order. The moduli are Hill's means for a dense polycrystal at 0 K. They say how a perfect crystal gives at first, and nothing of when it yields or breaks. Our DFT code, VASP or ABINIT gives the forces and stresses, and our own scripts fit the constants to them. Outside our DFT code they also relax the atoms, and they correct VASP's stress for its cutoff."}, "notes": ["VASP strained the relaxed crystal, in rev-vdW-DF2."], "structure": {"origin_choice": 2, "cell": {"a": 7.011}, "sites": [["Mg", "8a", 0.125, 0.125, 0.125], ["Cu", "16d", 0.5, 0.5, 0.5]], "relaxed_in": "rev-vdW-DF2", "starting_structure": "a measured one from the Crystallography Open Database"}, "values": {"bulk_modulus_in_GPa": 94, "shear_modulus_in_GPa": 37, "Young's_modulus_in_GPa": 99}, "notes_on_the_results": {"notes": ["Elastic constants in GPa (atoms relaxed under strains of about 2%): C₁₁ = 131, C₁₂ = 74.8, C₄₄ = 45.1.", "A polycrystal, by Hill's mean: bulk modulus 93.6 GPa, shear modulus 37.4 GPa, Young's modulus 98.9 GPa, Poisson's ratio 0.32.", "The strained cells have a Gaussian smearing of 0.1 eV, on a k-mesh whose supercell is about 100 Å across. A Gaussian smearing of 0.1 eV, as here, can hide a softness that comes from flat bands at the Fermi level, and this calculation tests neither that width nor its k-mesh."]}, "run_times": {"this_calculation": ["The learned potential PET-OMat, finite-difference Hessian to precondition DFT's relaxation, 2 runs (6 atoms): 7 to 8 s each on 4 vCPUs (AMD EPYC).", "VASP, rev-vdW-DF2 relaxation in a fixed cell for the elastic constants, 2 runs (6 atoms, 21×21×21 k-mesh): 33 min (3 steps) and 42 min (2 steps) on 16 vCPUs.", "Together these used 20 vCPU-hours."]}}